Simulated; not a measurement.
{"material": "amorphous SiO₂/largely crystalline HfO₂ with an oxide layer of 75% Ba and 25% Eu", "family": "dipole layers between amorphous silica and largely crystalline hafnia", "design": {"dopant": "Eu", "codopant": "Ba", "share": 75}, "added_cations_1e14_per_cm2": {"Ba": 5.44, "Eu": 1.81}, "method": "Learned potentials made this structure. NEP89 quenched the two films, and PET-MAD relaxed them, and then, with every mass set to 25 u, melted the middle of the stack at 5000 K, held it at 3200 K for 4.5 ps, cooled it to 1400 K in 9 ps and then to 100 K, and relaxed it. r²SCAN in VASP at 420 eV (PAW, Γ point, dipole correction) then relaxed it for up to 12 steps, towards 0.12 eV/Å. Atoms tagged 0 stayed where the potentials put them, and those tagged 2 moved as one body. A threshold shift is the vacuum step of a blank, which is the same stack with a layer of HfO₂, less this stack's. The learned potential is poor for open 4f shells, so it melted Y in place of Eu, and only the DFT relaxation tells the two apart. There Eu is trivalent, with its 4f electrons held in the core, so their levels are left out of the gap. Our DFT code has no PAW file of Eu, Gd or Yb with 4f in the core, so VASP calculated these cells. The undoped ones are our DFT code's.", "check_against_measurements": "This method missed its check: for six elements, differences between mean shifts were 0.32 V off, where 0.25 was allowed and predicting no change gives 0.44. That supports a large change's direction, and not its size. The other quantities are unchecked. No measured shift was compared for Ba. No measured shift was compared for Eu.", "limits": "There is no silicon channel, gate metal or fixed charge, and the layer was put at the interface by hand. The potentials have no explicit long-range electrostatics. PET-MAD's energies favour large dipoles more than r²SCAN's do, so it probably exaggerates differences between layers. The slab's free faces can set its gap. The melt's height is fixed by an assumed volume for each oxide, which the added thickness mostly repeats.", "note": "This is one small glass. Its step scatters from glass to glass by 0.6 to 1.2 V, depending on the layer, so only the mean of many is a prediction. A state's shares are of its weight inside VASP's PAW spheres, and another division would give other shares.", "zero_of_the_shifts": "The blank only adds HfO₂ to HfO₂, which should shift nothing, yet its vacuum step lies 0.26 ± 0.05 V from that of the stack with no layer, for an unknown cause. So the zero of these shifts is unsure by about that much, and those from the blank were mostly more negative than the measured ones.", "threshold_shift_of_all_cells_V": {"mean": -1.198, "standard_error": 0.086, "cells": 127, "mean_from_the_stack_with_no_layer": -0.934}, "r2SCAN": {"vacuum_step_hafnia_less_silica_eV": -0.095, "slab_gap_eV": 3.491, "highest_filled_state_shares": {"Si": 0.01, "O": 0.94, "Hf": 0.0, "Eu": 0.04, "Ba": 0.01}, "lowest_empty_state_shares": {"Si": 0.36, "O": 0.51, "Hf": 0.08, "Eu": 0.02, "Ba": 0.04}, "threshold_shift_V": -1.146, "largest_force_left_eV_per_angstrom": 0.368, "dopants": {"Ba": {"effective_coordination_number": 5.25, "oxygen_bond_angstrom": 2.685, "share_of_its_oxygens_on_Si": 0.74, "share_of_its_oxygens_on_Hf": 0.44}, "Eu": {"effective_coordination_number": 6.46, "oxygen_bond_angstrom": 2.326, "share_of_its_oxygens_on_Si": 0.5, "share_of_its_oxygens_on_Hf": 0.79}}, "Si_O_Si_bridges": 39, "oxygens_on_one_Si": 18, "O_O_bonds": 0}, "structure_from_the_learned_potentials": {"cell_angstrom": [10.5, 10.5, 30.0], "elements": "Si Si O O O O Si Si O Si Si Si O O Si O O O O O Si Si Si O Si Si O O Si Si O Si O O O O O Si Si O O O O O O O O O O O Si O Si O O O Si O O O Si O O O O O O O O Si Si O O O O O Hf Hf Hf O O O Hf O O O O O Hf O Hf O Hf O O O O Hf O O Hf O Hf Hf Hf O O Hf Hf O Hf O O O O O Hf O O O O O Hf Hf Hf O Hf O Hf O O O O O O Hf O O O O O Hf O Hf O O O O O Eu Eu Ba Ba O Ba O O Ba Ba O Ba", "tags": "11101110100010000010101010011111000100001110011001001010010111100110010111211111121212222121212112221222111211222212111221212112221111222222112111111111111111111", "positions_angstrom": [[0.596, 2.952, 13.268], [7.991, 1.203, 9.427], [2.404, 5.853, 9.845], [2.651, 1.291, 7.448], [0.764, 4.514, 13.062], [0.59, 3.814, 16.316], [3.105, 9.202, 13.131], [8.625, 1.405, 6.338], [7.035, 8.867, 14.49], [2.862, 2.906, 7.378], [1.826, 6.92, 8.731], [10.411, 3.842, 6.289], [2.349, 7.837, 13.723], [6.499, 3.457, 7.612], [7.624, 4.631, 7.656], [4.256, 3.054, 6.457], [7.015, 5.874, 6.832], [8.949, 10.359, 5.916], [4.719, 8.94, 13.459], [7.37, 8.236, 5.79], [0.121, 0.574, 11.244], [3.783, 0.12, 7.486], [3.559, 4.606, 10.006], [3.461, 9.398, 6.454], [5.64, 9.751, 14.604], [7.291, 8.768, 8.996], [8.755, 1.414, 7.982], [6.635, 6.519, 13.394], [1.458, 2.5, 15.961], [6.631, 4.12, 10.038], [0.463, 1.338, 16.487], [1.854, 7.549, 15.274], [2.096, 7.242, 5.585], [6.136, 8.044, 8.106], [7.091, 1.838, 5.852], [0.751, 6.419, 15.611], [9.135, 4.276, 7.202], [0.604, 6.722, 6.072], [6.324, 7.329, 6.643], [3.176, 3.6, 8.837], [0.688, 1.894, 12.026], [5.873, 0.789, 14.4], [7.025, 2.485, 9.96], [7.843, 4.937, 9.22], [9.776, 2.42, 5.707], [7.468, 7.998, 10.383], [1.535, 8.326, 9.486], [1.421, 3.504, 6.872], [3.222, 7.095, 7.908], [9.746, 2.671, 14.11], [3.409, 7.758, 6.43], [8.639, 8.682, 8.037], [7.166, 7.256, 14.777], [4.869, 7.239, 5.921], [3.139, 9.084, 11.428], [10.0, 7.893, 5.808], [8.78, 8.806, 6.389], [1.405, 0.279, 10.206], [7.026, 10.352, 9.244], [6.581, 4.624, 11.556], [7.071, 4.891, 13.094], [6.2, 6.708, 15.942], [3.618, 4.187, 11.503], [5.224, 0.85, 7.261], [3.758, 9.966, 8.946], [1.751, 0.836, 19.152], [5.196, 4.861, 9.551], [0.204, 5.249, 5.452], [0.657, 6.54, 7.69], [2.475, 9.6, 10.005], [5.748, 2.313, 6.74], [9.23, 1.013, 10.447], [0.928, 2.617, 20.868], [6.394, 2.59, 20.922], [7.961, 2.527, 24.543], [10.275, 9.786, 12.123], [9.922, 7.748, 16.814], [4.928, 4.314, 20.277], [5.148, 7.67, 20.367], [5.064, 9.42, 16.13], [1.855, 2.532, 14.376], [2.711, 6.031, 24.536], [0.22, 0.617, 20.378], [10.402, 2.53, 24.486], [8.789, 4.036, 19.217], [7.963, 6.025, 24.538], [2.704, 9.53, 24.54], [10.356, 7.782, 22.529], [9.107, 7.779, 24.115], [3.134, 7.301, 16.283], [6.52, 9.526, 23.015], [0.886, 4.217, 18.812], [9.108, 0.776, 24.118], [6.376, 5.994, 20.866], [7.633, 4.273, 22.726], [8.842, 9.398, 16.904], [8.206, 1.633, 16.865], [3.854, 0.778, 24.116], [5.106, 0.777, 22.531], [7.636, 0.774, 22.729], [2.321, 2.781, 18.957], [5.107, 7.776, 22.529], [3.854, 7.78, 24.112], [3.857, 4.279, 24.117], [9.538, 3.038, 17.492], [5.929, 9.525, 20.885], [3.516, 4.411, 18.767], [1.271, 6.032, 23.009], [8.185, 0.188, 18.273], [8.947, 7.011, 18.361], [6.521, 6.026, 23.014], [7.634, 7.778, 22.727], [5.106, 4.277, 22.532], [10.358, 0.778, 22.53], [1.024, 9.338, 20.927], [10.403, 6.031, 24.483], [10.158, 7.838, 20.216], [6.131, 4.471, 18.731], [3.875, 6.102, 20.586], [2.384, 7.782, 22.721], [2.386, 0.781, 22.724], [3.831, 8.1, 18.821], [6.52, 2.524, 23.016], [7.63, 5.753, 19.193], [1.268, 9.531, 23.01], [9.019, 6.137, 20.704], [5.427, 0.993, 20.396], [10.398, 9.531, 24.485], [1.271, 2.53, 23.012], [2.709, 2.53, 24.541], [8.734, 7.045, 15.136], [1.042, 6.112, 20.772], [9.187, 9.614, 19.852], [3.932, 2.327, 20.14], [5.145, 9.526, 24.483], [9.108, 4.275, 24.113], [5.151, 2.526, 24.489], [5.153, 6.03, 24.489], [7.956, 9.527, 24.548], [2.385, 4.28, 22.726], [0.793, 7.827, 18.469], [10.274, 4.47, 20.477], [10.357, 4.276, 22.527], [4.976, 7.726, 17.113], [6.282, 3.919, 14.054], [6.271, 0.611, 18.652], [6.281, 7.393, 18.674], [2.785, 2.392, 16.94], [8.638, 5.126, 12.98], [2.362, 6.266, 18.986], [9.8, 4.897, 14.805], [4.148, 2.287, 13.056], [2.519, 10.147, 17.141], [2.693, 0.076, 13.719], [9.67, 7.25, 11.645], [0.933, 8.835, 15.739], [8.463, 4.368, 16.562], [6.118, 3.078, 16.442], [5.214, 7.17, 11.282], [9.473, 1.529, 19.083], [9.335, 0.238, 14.624]]}, "structure_after_r2SCAN": {"cell_angstrom": [10.5, 10.5, 30.0], "elements": "Si Si O O O O Si Si O Si Si Si O O Si O O O O O Si Si Si O Si Si O O Si Si O Si O O O O O Si Si O O O O O O O O O O O Si O Si O O O Si O O O Si O O O O O O O O Si Si O O O O O Hf Hf Hf O O O Hf O O O O O Hf O Hf O Hf O O O O Hf O O Hf O Hf Hf Hf O O Hf Hf O Hf O O O O O Hf O O O O O Hf Hf Hf O Hf O Hf O O O O O O Hf O O O O O Hf O Hf O O O O O Eu Eu Ba Ba O Ba O O Ba Ba O Ba", "tags": "11101110100010000010101010011111000100001110011001001010010111100110010111211111121212222121212112221222111211222212111221212112221111222222112111111111111111111", "positions_angstrom": [[0.706, 3.035, 13.201], [7.997, 1.205, 9.435], [2.407, 5.846, 9.824], [2.651, 1.291, 7.448], [0.889, 4.593, 12.958], [0.721, 3.927, 16.294], [3.238, 9.322, 13.082], [8.625, 1.405, 6.338], [7.182, 9.003, 14.358], [2.862, 2.906, 7.378], [1.826, 6.92, 8.731], [10.411, 3.842, 6.289], [2.581, 7.934, 13.721], [6.499, 3.457, 7.612], [7.624, 4.631, 7.656], [4.256, 3.054, 6.457], [7.015, 5.874, 6.832], [8.949, 10.359, 5.916], [4.872, 9.113, 13.335], [7.37, 8.236, 5.79], [0.158, 0.627, 11.229], [3.783, 0.12, 7.486], [3.572, 4.622, 9.991], [3.461, 9.398, 6.454], [5.799, 9.89, 14.495], [7.291, 8.768, 8.996], [8.755, 1.414, 7.982], [6.774, 6.61, 13.327], [1.575, 2.606, 15.917], [6.635, 4.131, 10.044], [0.573, 1.457, 16.455], [2.06, 7.68, 15.268], [2.096, 7.242, 5.585], [6.136, 8.044, 8.106], [7.091, 1.838, 5.852], [0.949, 6.562, 15.602], [9.135, 4.276, 7.202], [0.604, 6.722, 6.072], [6.324, 7.329, 6.643], [3.176, 3.6, 8.837], [0.738, 1.962, 11.966], [6.048, 0.929, 14.314], [7.032, 2.493, 9.958], [7.843, 4.937, 9.22], [9.776, 2.42, 5.707], [7.469, 7.995, 10.379], [1.548, 8.334, 9.474], [1.421, 3.504, 6.872], [3.222, 7.095, 7.908], [9.868, 2.779, 14.065], [3.409, 7.758, 6.43], [8.639, 8.682, 8.037], [7.34, 7.4, 14.676], [4.869, 7.239, 5.921], [3.164, 9.116, 11.401], [10.0, 7.893, 5.808], [8.78, 8.806, 6.389], [1.417, 0.303, 10.172], [7.026, 10.352, 9.244], [6.56, 4.648, 11.555], [7.144, 4.955, 13.058], [6.408, 6.9, 15.884], [3.654, 4.208, 11.486], [5.224, 0.85, 7.261], [3.758, 9.966, 8.946], [1.866, 1.055, 19.082], [5.206, 4.862, 9.526], [0.204, 5.249, 5.452], [0.657, 6.54, 7.69], [2.478, 9.614, 9.996], [5.748, 2.313, 6.74], [9.25, 1.032, 10.438], [1.075, 2.838, 20.769], [6.552, 2.797, 20.825], [8.13, 2.752, 24.436], [10.328, 9.85, 12.129], [10.086, 7.93, 16.71], [5.109, 4.516, 20.186], [5.355, 7.88, 20.276], [5.215, 9.559, 16.012], [1.952, 2.632, 14.323], [2.88, 6.257, 24.43], [0.35, 0.856, 20.299], [10.571, 2.755, 24.379], [8.988, 4.215, 19.147], [8.132, 6.251, 24.431], [2.873, 9.756, 24.433], [10.525, 8.008, 22.422], [9.276, 8.004, 24.009], [3.319, 7.416, 16.311], [6.689, 9.752, 22.908], [1.098, 4.44, 18.75], [9.277, 1.001, 24.011], [6.559, 6.199, 20.777], [7.802, 4.499, 22.619], [8.952, 9.528, 16.861], [8.34, 1.729, 16.808], [4.023, 1.003, 24.009], [5.275, 1.002, 22.424], [7.805, 1.0, 22.623], [2.489, 2.979, 18.889], [5.276, 8.001, 22.422], [4.023, 8.005, 24.006], [4.026, 4.504, 24.01], [9.645, 3.159, 17.431], [6.123, 9.738, 20.8], [3.723, 4.552, 18.658], [1.44, 6.257, 22.903], [8.312, 0.324, 18.222], [9.064, 6.873, 17.929], [6.69, 6.251, 22.908], [7.804, 8.003, 22.621], [5.275, 4.502, 22.426], [10.527, 1.003, 22.423], [1.198, 9.588, 20.848], [10.572, 6.256, 24.376], [10.392, 8.099, 20.222], [6.315, 4.646, 18.652], [4.081, 6.313, 20.421], [2.553, 8.007, 22.614], [2.555, 1.006, 22.617], [4.064, 8.376, 18.74], [6.689, 2.749, 22.909], [7.804, 5.919, 19.073], [1.437, 9.756, 22.904], [9.222, 6.415, 20.511], [5.581, 1.201, 20.328], [10.568, 9.756, 24.378], [1.44, 2.755, 22.906], [2.878, 2.756, 24.434], [8.935, 7.233, 14.926], [1.243, 6.342, 20.7], [9.342, 9.771, 19.778], [4.094, 2.514, 20.061], [5.314, 9.752, 24.376], [9.277, 4.5, 24.006], [5.32, 2.752, 24.382], [5.322, 6.256, 24.382], [8.125, 9.752, 24.441], [2.554, 4.505, 22.619], [0.858, 8.054, 18.408], [10.468, 4.721, 20.372], [10.526, 4.501, 22.42], [5.187, 7.906, 17.053], [6.339, 4.041, 14.055], [6.406, 0.801, 18.579], [6.494, 7.602, 18.596], [2.92, 2.52, 16.876], [8.708, 5.121, 12.863], [2.538, 6.456, 18.802], [9.938, 5.038, 14.748], [4.283, 2.413, 13.1], [2.679, 10.289, 17.158], [2.82, 0.212, 13.63], [9.645, 7.336, 11.725], [1.166, 8.992, 15.675], [8.544, 4.389, 16.438], [6.225, 3.166, 16.443], [5.207, 7.169, 11.327], [9.572, 1.689, 19.018], [9.393, 0.397, 14.598]]}, "run_times": ["melt and quench of 2 cells with the learned potential PET-MAD, 64 runs (161 atoms): 1,944 to 5,264 s each on 4 vCPUs (AMD EPYC, Intel Xeon).", "r²SCAN relaxation in VASP, 128 runs (161 atoms): 1,142 to 6,429 s each on 16 vCPUs (AMD EPYC, Intel Xeon).", "HSE06 single point in VASP, 4 runs (161 atoms): 1,401 to 2,580 s each on 16 vCPUs (AMD EPYC)."]}